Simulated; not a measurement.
{"formula": "NiIr3", "space_group": "R-3m", "property": "Bader charges", "method": {"name": "r²SCAN, with Bader's analysis of the density", "program": "our DFT code", "known_error": "In our tests on over 100 crystals, our DFT code's and VASP's mean charges of an element differed by 0.01 e in the median, and by about 0.3 e at most, in perchlorates, where our DFT code's match a calculation with all the electrons."}, "notes": ["Sites are numbered by element in the order of the structure's list, and are given only where an element's atoms differ by 0.05 e or more.", "A Bader charge is not an oxidation state: in a salt it's usually smaller, and in an alloy it also counts how the atoms share the space.", "Our own script averages the atoms' charges, and gives any maximum of the density on a bond between two like atoms of a non-metal or metalloid to those atoms.", "Electrons between the atoms, as in an electride, count as an atom's unless the density has a maximum there.", "The values leave out spin–orbit coupling.", "The remaining notes are on the crystal's structure and ground state.", "r²SCAN can give a metal moments that are too large, or that the real one lacks, and can choose the wrong order."], "caution": "The crystal's structure or ground state is in some doubt; see the notes after the results.", "values": {"mean_charges_e": {"Ni": 0.29, "Ir": -0.1}, "charges_of_unlike_sites_e": {"Ir1": 0.01, "Ir2": -0.15}, "mean_basin_volumes_Å3": {"Ni": 10.3, "Ir": 14.5}}, "structure": {"cell": {"a": 2.693, "c": 25.709}, "sites": [["Ni", "3a", 0, 0, 0], ["Ir", "3b", 0, 0, 0.5], ["Ir", "6c", 0, 0, 0.2533]], "relaxed_in": "r²SCAN", "starting_structure": "a calculated one from the Alexandria database"}, "ground_state": {"method": "r²SCAN", "program": "our DFT code", "energy_above_hull_meV_per_atom": 32, "magnetic_order": "ferromagnetic", "kind_of_order_is_decided_in_this_method": false}, "notes_on_the_results": {"notes": ["The remaining notes are on the crystal's structure and ground state.", "Another structure of this formula, one from the Materials Project in space group I4/mmm, lies 14 meV per atom below the crystal.", "The magnetic order is undecided, since the lowest states are too close to rank with confidence."]}, "run_times": {"this_property": ["Our DFT code, r²SCAN single point with Bader charges (4 atoms, 5,400 k-points, spin-polarised): 39 s on 16 vCPUs (AMD EPYC)."]}}